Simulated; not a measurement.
{"formula": "Cu2HfTe2Se", "space_group": "C2/m", "property": "point defect", "of": {"defect": "Hf on Cu's site", "site": ["Cu", "4i", 0.0451, 0, 0.1569]}, "method": {"name": "HSE06 supercell at one k-point, with the atoms held where r²SCAN left them after a search in PBEsol, and corrected for its size", "program": "VASP 6.6.1, with our DFT code for the band gap and the permittivities, our DFT code for the step to the valence-band top, and pydefect 0.10.1 for the correction", "known_error": "This sort of defect wasn't checked systematically, but donors' levels deeper than 0.1 eV were 0.3 eV from measured ones on average, and anion vacancies' 0.5 eV. Any check of this hybrid's levels against measurement, here or in the notes, used r²SCAN's step from the supercell's highest filled level to the valence-band top. None was repeated with the hybrid's own step, which is used here. That step is calculated in our DFT code, and is taken to be the same in VASP."}, "notes": ["Each charge's spin was chosen at a k-point that splits degenerate levels, and in PBEsol unless another came close there, so a higher one may be the true one. Only the nearest neighbours are listed, so longer bonds may be left out.", "The remaining notes are on the crystal's structure and ground state.", "r²SCAN puts Cu's and Ag's filled d levels too high, so such a compound's gap is typically 0.6 to 1.1 eV too narrow, and can close."], "caution": "Some of these results are doubtful; see the notes after them.", "structure": {"cell": {"a": 19.885, "b": 4.021, "c": 7.238, "beta": 98.39}, "sites": [["Cu", "4i", 0.0451, 0, 0.1569], ["Cu", "4i", 0.287, 0, 0.5761], ["Hf", "4i", 0.3579, 0, 0.9488], ["Te", "4i", 0.2498, 0, 0.2166], ["Te", "4i", 0.419, 0, 0.6294], ["Se", "4i", 0.083, 0, 0.854]], "relaxed_in": "r²SCAN", "starting_structure": "a calculated one from the Open Quantum Materials Database"}, "values": {"host_band_gap_eV": 0.89, "stable_charges": [2, 1, 0], "transition_levels": [{"charges": "+2/+1", "above_valence_band_eV": 0.03, "below_conduction_band_eV": 0.86}, {"charges": "+1/0", "above_valence_band_eV": 0.57, "below_conduction_band_eV": 0.32}]}, "ground_state": {"method": "r²SCAN", "program": "our DFT code", "energy_above_hull_meV_per_atom": 14, "magnetic_order": "none"}, "notes_on_the_results": {"notes": ["Charges from +3 to −3 were calculated, in a supercell of 48 atoms whose images lie 10.8 Å apart. There, at one mean-value k-point, away from Γ, VASP relaxed 32 defect structures with PBEsol, and then, with r²SCAN, the best at each charge that the defect held. A relaxation stops, often at its first step in the second functional, once it is predicted to gain under 4 meV more in the first or 8 meV in the second, and that gain is counted. One that runs out of steps may have up to 50 meV left. The size correction (after Kumagai and Oba) uses a static permittivity of 11 to 20 by axis. Of two sites it is on the one that is lowest at a charge of +3, by 0.49 eV in PBEsol. Its other charges were started only there, and on another site its levels may differ.", "VASP then ran HSE06 on six of the defect's structures and on the perfect cell, with the atoms held. Those are the states that were stable in r²SCAN or might become so, with any other spin that lay lowest in PBEsol but that neither of the two could hold, and the hybrid hasn't tested any other charge. The valence-band top is the perfect cell's highest level, moved by HSE06's own step from its k-point to the true top, and the gap of 0.9 eV is HSE06's by our DFT code. These values leave out spin–orbit coupling, which narrows the ground state's gap by 0.09 eV. The step from the perfect cell's highest filled level to the valence-band top is 0.38 eV, by two HSE06 runs in our DFT code on r²SCAN's structures: the perfect supercell at its one k-point, and the crystal's own cell on a k-mesh. Having only one k-point shifts that level, usually downwards through the exact exchange, and counting the step from it cancels that error.", "As the Fermi level rises through the gap, the defect's charge goes from +2 to +1, then 0. (+2/+1) lies 0.03 eV above the valence-band top and 0.86 eV below the conduction-band bottom. (+1/0) lies 0.57 eV above the valence-band top and 0.32 eV below the conduction-band bottom. No negative state was found to be stable in the gap (though the crossing (0/−1) lies only 0.11 eV inside the conduction band).", "Counting from the valence-band top, the study from r²SCAN's energies, in the same gap, has (+2/+1) at 0.12 eV; (+1/0) at 0.63 eV.", "At a charge of +2, with one unpaired electron and 80% of the atoms' spin on two Hf, it has 2 Se at 2.56 to 2.58 Å, 2 Te at 2.68 to 2.71 Å and 1 Cu at 2.89 Å, where Cu had 2 Se at 2.42 to 2.54 Å, 2 Te at 2.57 Å and 1 Cu at 2.68 Å, and lies 0.4 Å off the site. At a charge of +1, with two unpaired electrons and 89% of the atoms' spin on three Hf, it has 2 Se at 2.59 to 2.63 Å, 2 Te at 2.73 Å, 1 Cu at 2.83 Å and 2 Hf at 3.16 Å, where Cu had 2 Se at 2.42 to 2.54 Å, 2 Te at 2.57 Å, 1 Cu at 2.68 Å and 2 Hf at 2.96 Å, and lies 0.3 Å off the site. At a charge of 0, with one unpaired electron and 81% of the atoms' spin on two Hf, it has 2 Se at 2.61 to 2.68 Å, 2 Te at 2.72 Å, 1 Cu at 2.81 Å and 2 Hf at 3.01 to 3.12 Å, where Cu had 2 Se at 2.42 to 2.54 Å, 2 Te at 2.57 Å, 1 Cu at 2.68 Å and 2 Hf at 2.96 Å, and lies 0.3 Å off the site.", "Where Hf has a partly filled d or f shell, its levels are less sure, since its structures and spins come from semilocal functionals, and a hybrid too can misplace such a shell. That near the valence-band top, and at so high a charge, (+2/+1) may not lie in the gap at all, given the error of the correction for the cell's size.", "In r²SCAN another spin lay about as low at a charge of +1. The hybrid may not have been run with that spin, so such a charge may be more stable than it seems here."]}, "run_times": {"this_property": ["Our DFT code, r²SCAN single point (12 atoms, 36 k-points): 14 s on 4 vCPUs (AMD EPYC).", "Our DFT code, HSE06 single point with band energies (12 atoms, 64 k-points, bands at 4 k-points): 6.8 min on 16 vCPUs (AMD EPYC).", "Our DFT code, HSE06 single point (12 atoms, 64 k-points): 3.2 min on 16 vCPUs (AMD EPYC).", "Our DFT code, r²SCAN single point with band energies (12 atoms, 80 k-points, bands at 4 k-points): 19 s on 4 vCPUs (AMD EPYC).", "Our DFT code, r²SCAN DFPT Γ-point phonons, permittivity and Born charges with their ground state (12 atoms, 135 k-points, 375-point k-mesh for the density and further k-points of its own for the field's response): 5.8 min on 16 vCPUs (AMD EPYC).", "pydefect, finite-size charge corrections, 43 runs: 2 to 4 s each on 4 vCPUs, summing to 1.7 min.", "Our DFT code, HSE06 single point of the perfect supercell for the step to the valence-band top (48 atoms, 1 k-point): 86 s on 16 vCPUs (Intel Xeon).", "Our DFT code, HSE06 single point with band edges for the step to the valence-band top (12 atoms, 84 k-points): 2.1 min on 16 vCPUs (Intel Xeon).", "Its runs, timed or not, include those on the perfect crystal, and the semilocal search for the defect's structures."]}}